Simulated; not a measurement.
{"formula": "GaAs", "space_group": "F-43m", "property": "a dopant's or impurity's charge states, levels and formation energy", "of": {"defect": "Mo on Ga's site"}, "series": ["Guests on Ga's site in GaAs (F-43m)", "Mo on Ga's site in different crystals"], "results": {"r²SCAN": {"method": {"name": "r²SCAN supercell at one k-point, searched from several starting structures in PBEsol, corrected for its size, and set against HSE06's band edges, with the energies of the states that are stable or nearly so from a larger supercell of 128 atoms at four k-points", "program": "VASP 6.6.1 for the supercells and the alignment of the band edges, and our DFT code for the host's permittivities, gap in HSE06 and competing phases, with our own scripts for the search, the relaxations and the size correction", "known_error": "As it's run here, against 33 measured levels of 4d and 5d metals on a site (21 in Si or Ge), this method was 0.18 eV off on average, or 14% of the gap (35% at worst), and mostly too high, where guessing mid-gap is 26% off. Any that it didn't find in the gap (5) count as at its edge. That passed our mark. The tests of the method as it's run here weren't blind: the calculation, and our rules for which values count, were refined after results on those cases had been seen, though nothing was fitted to them. Formation energies were checked only for 8 interstitial 3d metals in Si, and were 0.43 eV (16%) from measured ones on average, and mostly too low.", "formation_energies": "They are VASP's, all lowered by 0.01 eV, which is our DFT code's difference from it on single points at a charge of +1, each with its own elements. That is because VASP's PAW files here are lighter."}, "values": {"host_band_gap_in_HSE06_eV": 1.36, "stable_charges": [1, 0, -1], "transition_levels": [{"charges": "+1/0", "above_valence_band_eV": 0.95, "below_conduction_band_eV": 0.4}, {"charges": "0/-1", "above_valence_band_eV": 1.05, "below_conduction_band_eV": 0.31}], "formation_energy_with_fermi_level_at_valence_band_top_eV": {"+1": 1.62, "0": 2.58, "-1": 3.63, "-2": 5.5}, "formation_energy_with_fermi_level_in_mid_gap_eV": 2.3, "growth_for_these_energies": {"favours_the_defect": "most", "chemical_potentials_from_elements_at_0_K_eV": {"Mo": -0.36, "Ga": -0.65}, "in_equilibrium_with": ["solid Mo₂As₃ from the Materials Project", "solid Mo₅As₄ from the Materials Project"]}, "unpaired_electrons": {"+1": 2, "0": null, "-1": 0}}, "bader_charges": {"method": "Bader's partition of r²SCAN's density in our DFT code, on VASP's structures and spins, in units of e. They are usually much smaller than formal charges.", "by_the_cell's_charge": {"+1": {"guest": 0.94, "atom_that_it_replaces": 0.77, "nearest_neighbours": [{"element": "As", "count": 4, "mean_charge": -0.75, "in_the_perfect_crystal": -0.77}]}, "0": {"guest": 0.86, "atom_that_it_replaces": 0.77, "nearest_neighbours": [{"element": "As", "count": 4, "mean_charge": -0.79, "in_the_perfect_crystal": -0.77}]}, "−1": {"guest": 0.69, "atom_that_it_replaces": 0.77, "nearest_neighbours": [{"element": "As", "count": 4, "mean_charge": -0.76, "in_the_perfect_crystal": -0.77}]}}}, "second_code": {"method": "Our DFT code repeated the stable states in r²SCAN as single points on VASP's structures and spins, with its own PAW files and its own energies of the elements. It then searched each for a lower electronic state, with the spin free and the atoms held. The structures, the band edges, any change in a larger supercell and any hydrogen-like estimate are taken from the first calculation, so those aren't checked.", "levels_above_valence_band": {"(+1/0)": {"VASP_eV": 0.95, "dft_eV": 0.95, "difference_as_percent_of_the_gap": -0.1}, "(0/−1)": {"VASP_eV": 1.05, "dft_eV": 1.08, "difference_as_percent_of_the_gap": 2.4}}, "formation_energy_from_the_elements_in_mid_gap": {"VASP_eV": 2.59, "dft_eV": 2.59, "difference_as_percent": -0.2}, "search_by_charge": {"+1": "It found no state more than 0.05 eV lower.", "0": "It found no state more than 0.05 eV lower.", "−1": "It found no state more than 0.05 eV lower."}}}, "HSE06": {"method": {"name": "HSE06 supercell at one k-point, with the atoms relaxed from where r²SCAN left them after a search in PBEsol, and corrected for its size, with r²SCAN's changes of energy in a larger supercell of 128 atoms at four k-points", "program": "Our DFT code, after the semilocal runs in VASP 6.6.1, with our own scripts for the search, the relaxations and the size correction", "known_error": "As it's run here, against 33 measured levels of 4d and 5d metals on a site (21 in Si or Ge), this method was 0.12 eV off on average, or 10% of the gap (32% at worst), and mostly too high, where guessing mid-gap is 26% off. Any that it didn't find in the gap (6) count as at its edge. That passed our mark. The tests of the method as it's run here weren't blind: the calculation, and our rules for which values count, were refined after results on those cases had been seen, though nothing was fitted to them."}, "values": {"host_band_gap_eV": 1.36, "stable_charges": [1, 0, -1], "transition_levels": [{"charges": "+1/0", "above_valence_band_eV": 0.86, "below_conduction_band_eV": 0.49}, {"charges": "0/-1", "above_valence_band_eV": 1.14, "below_conduction_band_eV": 0.22}], "capture_of_a_carrier": {"check_of_the_relaxation_energy": {"method": "r²SCAN in VASP, on its own structures, corrected for each cell's size", "in_the_first_supercell_at_one_k_point_eV": 0.21, "in_128_atoms_with_four_k_points_eV": 0.19}, "charge_before": 0, "captures": "hole", "zero_phonon_line_eV": 0.86, "relaxation_energy_eV": 0.25, "mean_phonon_energy_meV": 22, "huang_rhys_factor": 11.5, "classical_barrier_to_nonradiative_capture_eV": 0.37, "emission_peak_if_radiative_eV": 0.61, "emission_width_at_300_K_eV": 0.28}}}, "DD-RSH-CAM": {"method": {"name": "DD-RSH-CAM supercell at one k-point, with the atoms relaxed from where r²SCAN left them after a search in PBEsol, and corrected for its size, with r²SCAN's changes of energy in a larger supercell of 128 atoms at four k-points", "program": "Our DFT code, after the semilocal runs in VASP 6.6.1, with our own scripts for the search, the relaxations and the size correction", "known_error": "As it's run here, against 31 measured levels of 4d and 5d metals on a site (21 in Si or Ge), this method was 0.17 eV off on average, or 13% of the gap (32% at worst), and mostly too high, where guessing mid-gap is 25% off. Any that it didn't find in the gap (6) count as at its edge. That passed our mark. It gave no value for 2 more. The tests of the method as it's run here weren't blind: the calculation, and our rules for which values count, were refined after results on those cases had been seen, though nothing was fitted to them."}, "values": {"host_band_gap_eV": 1.57, "stable_charges": [1, 0, -1], "transition_levels": [{"charges": "+1/0", "above_valence_band_eV": 0.88, "below_conduction_band_eV": 0.69}, {"charges": "0/-1", "above_valence_band_eV": 1.26, "below_conduction_band_eV": 0.31}], "capture_of_a_carrier": {"check_of_the_relaxation_energy": {"method": "r²SCAN in VASP, on its own structures, corrected for each cell's size", "in_the_first_supercell_at_one_k_point_eV": 0.21, "in_128_atoms_with_four_k_points_eV": 0.19}, "charge_before": 0, "captures": "hole", "zero_phonon_line_eV": 0.88, "relaxation_energy_eV": 0.27, "mean_phonon_energy_meV": 22, "huang_rhys_factor": 12.5, "classical_barrier_to_nonradiative_capture_eV": 0.34, "emission_peak_if_radiative_eV": 0.61, "emission_width_at_300_K_eV": 0.29}}}}, "formation_energy_from_the_elements_in_mid_gap": {"about": "The guest comes from its element at 0 K, and any atom that it replaces returns to its own, so no compound limits their chemical potentials. The Fermi level is in the middle of HSE06's gap, and each method has its own lowest charge there. The elements have r²SCAN's structures and magnetic orders in each method, but for weak moments and moves worth under 0.05 eV, and any change that r²SCAN found in a larger supercell is added in each. Unless it's noted otherwise, the r²SCAN and rev-vdW-DF2 values are VASP's, shifted by our DFT code's difference from it on single points in r²SCAN. The HSE06 value comes from the same code and supercells as its levels, with no dispersion forces. The rev-vdW-DF2 value comes from single points in VASP on r²SCAN's structures and spins, at each charge within 0.5 eV of the lowest in r²SCAN. HSE06's and rev-vdW-DF2's formation energies haven't been checked against measurements. HSE06's value rests on elemental Mo, and a hybrid is poorly suited to a metal with partly filled d bands.", "r²SCAN": {"program": "VASP, shifted towards our DFT code", "charge": 1, "energy_eV": 2.59}, "HSE06": {"program": "our DFT code", "charge": 1, "energy_eV": 2.73, "by_charge_with_fermi_level_at_valence_band_top_eV": {"+1": 2.05, "0": 2.91, "−1": 4.05}}, "rev-vdW-DF2": {"program": "VASP, shifted towards our DFT code", "charge": 1, "energy_eV": 2.88}, "agreement": {"on_the_sign": "they agree", "spread_eV": 0.29, "spread_as_percent_of_the_mean_size": 11}}, "explaining_quantities": {"about": "These are for the first supercell, and the charges that came out stable, except those whose energy is only an estimate. Each functional relaxes from the last one's structure, and stops once it's predicted to gain under 8 meV more (16 in r²SCAN, after its first step), so distances may be a few hundredths of an Å off its own minimum, or still the last one's. One k-point can split bonds that should be equal, by as much as 6% for a soft centre in a narrow gap, and so a splitting of that size doesn't show a real distortion. A guest's move off its site may be false too. Orbitals are Kohn–Sham ones at the supercell's one k-point, which misses the band edges, and count from that functional's own valence-band top with no correction for the cell's charge, so they aren't transition levels. The nearest atoms needn't all be bonded.", "host_band_edges_on_r²SCAN's_structure_with_the_mean_potentials_aligned": {"r²SCAN": {"valence_band_top_eV": 0.0, "conduction_band_bottom_eV": 0.93}, "HSE06": {"valence_band_top_eV": -0.17, "conduction_band_bottom_eV": 1.19}}, "host_static_permittivity_in_r²SCAN_principal_values": [13.6, 13.6, 13.6], "r²SCAN": {"moments_and_shares": "within VASP's atomic spheres", "nearest_atoms_of_the_replaced_atom_Å": {"As": [2.45, 2.45, 2.45, 2.45]}, "by_charge": {"+1": {"nearest_atoms_Å": {"As": [2.48, 2.49, 2.49, 2.49]}, "guest_off_its_site_Å": 0.09, "largest_move_of_a_host_atom_Å": 0.08, "the_cell's_moment_μB": 2, "moment_on_the_guest_μB": 1.72, "highest_filled_orbital": {"eV": -0.27, "percent_on_the_guest": 4}, "lowest_empty_orbital": {"eV": 0.9, "percent_on_the_guest": 54}}, "0": {"is_settled": false, "nearest_atoms_Å": {"As": [2.49, 2.5, 2.5, 2.51]}, "guest_off_its_site_Å": 0.06, "largest_move_of_a_host_atom_Å": 0.12, "the_cell's_moment_μB": 3, "moment_on_the_guest_μB": 2.23, "highest_filled_orbital": {"eV": 0.6, "percent_on_the_guest": 55}, "lowest_empty_orbital": {"eV": 1.28, "percent_on_the_guest": 52}}, "-1": {"nearest_atoms_Å": {"As": [2.42, 2.42, 2.45, 2.46]}, "guest_off_its_site_Å": 0.01, "largest_move_of_a_host_atom_Å": 0.04, "the_cell's_moment_μB": 0, "highest_filled_orbital": {"eV": 0.8, "percent_on_the_guest": 72}, "lowest_empty_orbital": {"eV": 1.56, "percent_on_the_guest": 40}}}}, "HSE06": {"moments_and_shares": "Hirshfeld's and Voronoi's, in our DFT code", "nearest_atoms_of_the_replaced_atom_Å": {"As": [2.45, 2.45, 2.45, 2.45]}, "by_charge": {"+1": {"nearest_atoms_Å": {"As": [2.45, 2.45, 2.47, 2.47]}, "guest_off_its_site_Å": 0.11, "largest_move_of_a_host_atom_Å": 0.06, "the_cell's_moment_μB": 2, "moment_on_the_guest_μB": 1.72, "highest_filled_orbital": {"eV": -0.34, "percent_on_the_guest": 2}, "lowest_empty_orbital": {"eV": 1.24, "percent_on_the_guest": 38}}, "0": {"nearest_atoms_Å": {"As": [2.48, 2.48, 2.48, 2.49]}, "guest_off_its_site_Å": 0.06, "largest_move_of_a_host_atom_Å": 0.11, "the_cell's_moment_μB": 3, "moment_on_the_guest_μB": 2.31, "highest_filled_orbital": {"eV": 0.37, "percent_on_the_guest": 37}, "lowest_empty_orbital": {"eV": 1.63, "percent_on_the_guest": 38}}, "-1": {"nearest_atoms_Å": {"As": [2.41, 2.41, 2.43, 2.44]}, "guest_off_its_site_Å": 0.0, "largest_move_of_a_host_atom_Å": 0.05, "the_cell's_moment_μB": 0, "highest_filled_orbital": {"eV": 0.57, "percent_on_the_guest": 55}, "lowest_empty_orbital": {"eV": 1.98, "percent_on_the_guest": 27}}}}, "DD-RSH-CAM": {"moments_and_shares": "Hirshfeld's and Voronoi's, in our DFT code", "nearest_atoms_of_the_replaced_atom_Å": {"As": [2.45, 2.45, 2.45, 2.45]}, "by_charge": {"+1": {"nearest_atoms_Å": {"As": [2.46, 2.46, 2.47, 2.48]}, "guest_off_its_site_Å": 0.11, "largest_move_of_a_host_atom_Å": 0.07, "the_cell's_moment_μB": 2, "moment_on_the_guest_μB": 1.82, "highest_filled_orbital": {"eV": -0.32, "percent_on_the_guest": 2}, "lowest_empty_orbital": {"eV": 1.3, "percent_on_the_guest": 38}}, "0": {"nearest_atoms_Å": {"As": [2.47, 2.47, 2.47, 2.49]}, "guest_off_its_site_Å": 0.07, "largest_move_of_a_host_atom_Å": 0.12, "the_cell's_moment_μB": 3, "moment_on_the_guest_μB": 2.37, "highest_filled_orbital": {"eV": 0.34, "percent_on_the_guest": 35}, "lowest_empty_orbital": {"eV": 1.67, "percent_on_the_guest": 36}}, "-1": {"nearest_atoms_Å": {"As": [2.4, 2.4, 2.42, 2.43]}, "guest_off_its_site_Å": 0.01, "largest_move_of_a_host_atom_Å": 0.05, "the_cell's_moment_μB": 0, "highest_filled_orbital": {"eV": 0.51, "percent_on_the_guest": 54}, "lowest_empty_orbital": {"eV": 2.03, "percent_on_the_guest": 27}}}}}, "structure": {"host": {"relaxed_in": "r²SCAN", "relaxed_by": "our DFT code", "cell": {"a": 5.668}, "sites": [["Ga", "4a", 0, 0, 0], ["As", "4c", 0.25, 0.25, 0.25]], "starting_structure": "a measured one from the Crystallography Open Database"}, "defect_in_r²SCAN": {"supercell_vectors_Å": [[-8.502, 0.0, 8.502], [0.0, 8.502, 8.502], [-8.502, 8.502, 0.0]], "the_16_nearest_atoms_from_the_guest_by_charge_Å": {"+1": [["As", 1.46, -1.37, -1.47], ["As", -1.48, -1.37, 1.45], ["As", 1.4, 1.52, 1.39], ["As", -1.41, 1.5, -1.4], ["Ga", 2.86, -2.77, 0.02], ["Ga", 0.02, -2.77, 2.86], ["Ga", -0.04, -2.77, -2.88], ["Ga", -2.88, -2.77, -0.04], ["Ga", 2.84, 0.08, 2.84], ["Ga", -2.86, 0.08, -2.86], ["Ga", 2.85, 0.13, -2.87], ["Ga", -2.87, 0.13, 2.85], ["Ga", -0.04, 2.94, 2.84], ["Ga", 2.84, 2.94, -0.05], ["Ga", 0.02, 2.94, -2.85], ["Ga", -2.85, 2.94, 0.03]], "0, not settled": [["As", 1.49, 1.32, 1.49], ["As", 1.44, -1.48, -1.41], ["As", -1.41, -1.48, 1.43], ["As", -1.49, 1.35, -1.5], ["Ga", 2.85, 2.77, 0.01], ["Ga", -2.84, 2.77, -0.01], ["Ga", 0.01, 2.77, 2.85], ["Ga", -0.01, 2.77, -2.85], ["Ga", -2.84, -0.04, 2.85], ["Ga", 2.85, -0.04, -2.84], ["Ga", -2.84, -2.89, -0.01], ["Ga", 0.0, -2.89, -2.84], ["Ga", 0.01, -2.89, 2.86], ["Ga", 2.86, -2.89, 0.02], ["Ga", -2.88, -0.07, -2.88], ["Ga", 2.89, -0.07, 2.89]], "-1": [["As", 1.39, -1.41, -1.39], ["As", -1.39, -1.41, 1.39], ["As", 1.41, 1.42, 1.41], ["As", -1.42, 1.42, -1.42], ["Ga", 2.82, -0.02, -2.82], ["Ga", -2.82, -0.02, 2.82], ["Ga", -2.83, -2.83, 0.0], ["Ga", 0.01, -2.83, -2.83], ["Ga", 2.83, -2.83, 0.0], ["Ga", -0.01, -2.83, 2.83], ["Ga", 2.84, 0.02, 2.84], ["Ga", 2.83, 2.84, 0.01], ["Ga", 0.01, 2.84, 2.84], ["Ga", -2.84, 2.84, -0.01], ["Ga", -0.02, 2.84, -2.84], ["Ga", -2.84, 0.02, -2.84]]}}}, "notes": {"on all the methods": ["Charges from +3 to −3 were calculated, in a supercell of 54 atoms whose images lie 12.0 Å apart. There, at one mean-value k-point, away from Γ, VASP relaxed 39 defect structures with PBEsol, and then, with r²SCAN, the best at each charge that the defect held. A relaxation stops, often at its first step in the second functional, once it is predicted to gain under 4 meV more in the first or 8 meV in the second (16 after its first step), and that gain is counted. One that runs out of steps may have up to 50 meV left. The size correction (after Kumagai and Oba) uses a static permittivity of 13.6. Of the structures in PBEsol, 12 began from random distortions, at charges of +1, 0 and −1. Where PBEsol left other forms near the best there, the lowest few were relaxed in r²SCAN too. That stage found no clearly lower state that is counted.", "Only the nearest neighbours are listed, so longer bonds may be left out.", "Every value leaves out spin–orbit coupling, which in r²SCAN narrows the host's gap by 0.11 eV (11%).", "The host was relaxed with its symmetry kept. On a coarser k-mesh that both codes took, VASP's gap with the supercell's PAW files differs from our DFT code's in HSE06 by −0.016 eV (−1.2%), and in DD-RSH-CAM by −0.075 eV (−4.7%). The conduction-band bottom is set by our DFT code's gap, so depths below it from VASP's cells would change by as much against VASP's own.", "DD-RSH-CAM's share of exact exchange comes from the electronic permittivity in r²SCAN, and wasn't made self-consistent. Fitted to the screening in the random-phase approximation on r²SCAN's bands, its inverse range is 1.20 Å⁻¹.", "The search can still miss a lower structure. In 91 settled defects of a random sample, twelve further random starting structures at each charge that they held lowered the least energy at some Fermi level by over 0.1 eV in 11, in r²SCAN's first supercell. The median of those falls was 0.4 eV (17% of the gap), and the largest 1.9 eV. Counting unstable charges too, 27 of 424 states fell by over 0.1 eV. This record's values include no such further random structures.", "To scale any error here, 0.1 eV is 7.4% of this crystal's gap in HSE06. The tests and other runs of ours that the methods' notes cite mostly used earlier builds of the programs."], "on r²SCAN": ["Aligned by the mean electrostatic potential, HSE06's valence-band top lies 0.17 eV below r²SCAN's, and its conduction-band bottom 0.25 eV above r²SCAN's, whose gap is 0.93 eV with the supercell's settings. Unless it is said below, a deep level stays put while those edges move, so its depth changes by that edge's shift.", "With r²SCAN, VASP also relaxed the states that are stable or nearly so in a larger supercell, of 128 atoms whose images lie 16.0 Å apart, and corrected them likewise. That changed their energies by +0.06 eV at +1, +0.21 eV at 0 and +0.06 eV at −1. In that cell they and the perfect crystal were last relaxed with four k-points in place of one, which by itself changed their energies by up to 0.12 eV. The results include those changes, while the structures and the relaxation that follows a capture are the first cell's. Any other charge takes the change of the nearest one that was repeated. Counting from the valence-band top, the first cell alone gave (+1/0) at 0.80 eV; (0/−1) at 1.20 eV. A still larger cell might move (+1/0) and (0/−1) by up to as much again, either way.", "At a charge of +1, with two unpaired electrons and 83% of the atoms' spin on one Mo, it has 4 As at 2.49 Å, where Ga had 4 As at 2.45 Å. At a charge of 0, with three unpaired electrons and 83% of the atoms' spin on one Mo, it has 4 As at 2.50 Å, where Ga had 4 As at 2.45 Å. At a charge of −1, it has 4 As at 2.42 to 2.46 Å, where Ga had 4 As at 2.45 Å.", "At a charge of 0 the defect can capture a hole from the valence-band top, which frees 0.95 eV. The atoms then move, by 2.9 amu^½ Å in mass-weighted distance, and give 0.21 eV to phonons, so the emission peaks at 0.74 eV. Of that relaxation, 0.03 eV is the correction for the cell's size, mostly for the ions' polarisation beyond it. The motion and its forces are only those within the cell. By the forces that set off that motion, the phonons' mean energy is 21 meV, and so the Huang–Rhys factor is 9.8. That makes the band 0.16 eV wide at half its height in the cold, and 0.25 eV at 300 K. The two states' parabolas cross 0.66 eV up, which is the classical barrier to capture without light. Any error in HSE06's gap passes into these energies. Stiff modes rule the phonons' mean energy, so the Huang–Rhys factor is a lower bound. This isn't the light of a transition within Mo's own d or f shells, which wasn't calculated. In our tests of an earlier version of this method in GaN, emission peaks were 0.15 to 0.9 eV too low, or 4 to 26% of its gap.", "Where Mo has a partly filled d or f shell, its levels are less sure, since r²SCAN misplaces such a shell. The spin isn't settled, since in the first supercell, with one unpaired electron the charge of 0 lies only about 0.02 eV higher than with three.", "With the Fermi level at the valence-band top, the formation energy is 3.00 eV at a charge of +3 and 7.69 eV at −3. By these runs those charges are never stable, and in a larger cell the defect may not keep them.", "The charge 0 is stable by only 0.05 eV, which is within this method's error, so it may not be stable at all.", "The chemical potentials rest on energies at 0 K in r²SCAN, by our DFT code, of the elements, the host and any competing phases, each relaxed within its symmetry and searched for lower magnetic states in small cells. Those phases were picked from lists of known and predicted crystals by earlier calculations and learned potentials' estimates, so one may have been missed. Unmeasured cells that seem to be only the host with a little of the guest weren't counted."], "on HSE06": ["Our DFT code then relaxed the perfect cell and eight of the defect's structures in HSE06, on the same lattice. The perfect cell's atoms hardly moved. The valence-band top is the perfect cell's highest level, moved by HSE06's step from its k-point to the true top, and the gap of 1.4 eV is HSE06's by our DFT code.", "At each structure's end our DFT code searched for a lower electronic state, with the net spin free. The atoms were held in that search, so it can miss a state that is lower only once they have moved. For the states that count it found none more than 0.03 eV lower.", "With r²SCAN, VASP also relaxed the states that are stable or nearly so in a larger supercell, of 128 atoms whose images lie 16.0 Å apart, and corrected them likewise. That changed their energies by +0.06 eV at +1, +0.21 eV at 0 and +0.06 eV at −1. In that cell they and the perfect crystal were last relaxed with four k-points in place of one, which by itself changed their energies by up to 0.12 eV. HSE06 wasn't run in that cell, and its energies at those charges are given the same changes. A still larger cell might move a level by up to as much again, either way. Any other charge takes the change of the nearest one that was repeated.", "As the Fermi level rises through the gap, the defect's charge goes from +1 to 0, then −1. (+1/0) lies 0.86 eV above the valence-band top and 0.49 eV below the conduction-band bottom. (0/−1) lies 1.14 eV above the valence-band top and 0.22 eV below the conduction-band bottom.", "Counting from the valence-band top, the study from r²SCAN's energies, in the same gap, has (+1/0) at 0.95 eV; (0/−1) at 1.05 eV.", "At a charge of +1, with two unpaired electrons and 85% of the atoms' spin on one Mo, it has 4 As at 2.46 Å, where Ga had 4 As at 2.45 Å. At a charge of 0, with three unpaired electrons and 77% of the atoms' spin on one Mo, it has 4 As at 2.48 Å, where Ga had 4 As at 2.45 Å. At a charge of −1, it has 4 As at 2.41 to 2.44 Å, where Ga had 4 As at 2.45 Å.", "The defect's own relaxation in HSE06 gained 0.02 eV at +3, 0.01 eV at +1, 0.01 eV at 0, 0.01 eV at −1, 0.01 eV at −2 and 0.02 eV at −3.", "At a charge of 0 the defect can capture a hole from the valence-band top, which frees 0.86 eV. The atoms then move, by 3.3 amu^½ Å in mass-weighted distance, and give 0.25 eV to phonons, so the emission peaks at 0.61 eV. Of that relaxation, 0.03 eV is the correction for the cell's size, mostly for the ions' polarisation beyond it. The motion and its forces are only those within the cell. By the forces that set off that motion, the phonons' mean energy is 22 meV, and so the Huang–Rhys factor is 12. That makes the band 0.17 eV wide at half its height in the cold, and 0.28 eV at 300 K. The two states' parabolas cross 0.37 eV up, which is the classical barrier to capture without light. Any error in HSE06's gap passes into these energies. Stiff modes rule the phonons' mean energy, so the Huang–Rhys factor is a lower bound. This isn't the light of a transition within Mo's own d or f shells, which wasn't calculated. This hybrid's light, as it's calculated here, wasn't checked against measurement.", "Where Mo has a partly filled d or f shell, its levels are less sure, since its starting structures and spins come from semilocal functionals, and a hybrid too can misplace such a shell."], "on DD-RSH-CAM": ["Our DFT code then relaxed the perfect cell and nine of the defect's structures in DD-RSH-CAM, on the same lattice. The perfect cell's atoms hardly moved. The valence-band top is the perfect cell's highest level, moved by DD-RSH-CAM's step from its k-point to the true top, and the gap of 1.6 eV is DD-RSH-CAM's by our DFT code. DD-RSH-CAM's share of exact exchange falls from 100% at short range to 9% at long range, which is the inverse of the crystal's electronic permittivity, and is half way between at 0.4 Å.", "At each structure's end our DFT code searched for a lower electronic state, with the net spin free. The atoms were held in that search, so it can miss a state that is lower only once they have moved. At a charge of +3 it found a state 0.05 eV lower, with a net moment of 0.0 μB, which isn't counted, since a carrier is in a band or a wide orbital there, which gains too much by exchange with itself in so small a cell.", "With r²SCAN, VASP also relaxed the states that are stable or nearly so in a larger supercell, of 128 atoms whose images lie 16.0 Å apart, and corrected them likewise. That changed their energies by +0.06 eV at +1, +0.21 eV at 0 and +0.06 eV at −1. In that cell they and the perfect crystal were last relaxed with four k-points in place of one, which by itself changed their energies by up to 0.12 eV. DD-RSH-CAM wasn't run in that cell, and its energies at those charges are given the same changes. A still larger cell might move a level by up to as much again, either way. Any other charge takes the change of the nearest one that was repeated.", "As the Fermi level rises through the gap, the defect's charge goes from +1 to 0, then −1. (+1/0) lies 0.88 eV above the valence-band top and 0.69 eV below the conduction-band bottom. (0/−1) lies 1.26 eV above the valence-band top and 0.31 eV below the conduction-band bottom.", "Counting from the valence-band top, the study from r²SCAN's energies, in HSE06's gap of 1.4 eV, has (+1/0) at 0.95 eV; (0/−1) at 1.05 eV. That puts (+1/0) 0.40 eV and (0/−1) 0.31 eV below HSE06's conduction-band bottom.", "At a charge of +1, with two unpaired electrons and 87% of the atoms' spin on one Mo, it has 4 As at 2.47 Å, where Ga had 4 As at 2.45 Å. At a charge of 0, with three unpaired electrons and 78% of the atoms' spin on one Mo, it has 4 As at 2.48 Å, where Ga had 4 As at 2.45 Å. At a charge of −1, it has 4 As at 2.40 to 2.43 Å, where Ga had 4 As at 2.45 Å.", "The defect's own relaxation in DD-RSH-CAM gained 0.03 eV at +3, 0.01 eV at +1, 0.01 eV at 0, 0.01 eV at −1, 0.01 eV at −2 and 0.03 eV at −3.", "At a charge of 0 the defect can capture a hole from the valence-band top, which frees 0.88 eV. The atoms then move, by 3.5 amu^½ Å in mass-weighted distance, and give 0.27 eV to phonons, so the emission peaks at 0.61 eV. Of that relaxation, 0.04 eV is the correction for the cell's size, mostly for the ions' polarisation beyond it. The motion and its forces are only those within the cell. By the forces that set off that motion, the phonons' mean energy is 22 meV, and so the Huang–Rhys factor is 13. That makes the band 0.18 eV wide at half its height in the cold, and 0.29 eV at 300 K. The two states' parabolas cross 0.34 eV up, which is the classical barrier to capture without light. Any error in DD-RSH-CAM's gap passes into these energies. Stiff modes rule the phonons' mean energy, so the Huang–Rhys factor is a lower bound. This isn't the light of a transition within Mo's own d or f shells, which wasn't calculated. This hybrid's light, as it's calculated here, wasn't checked against measurement.", "Where Mo has a partly filled d or f shell, its levels are less sure, since its starting structures and spins come from semilocal functionals, and a hybrid too can misplace such a shell."]}, "run_times": ["HSE06 single point, with a search for lower states, in our DFT code (54 atoms): 153 s on 8 vCPUs (AMD EPYC).", "HSE06 relaxation, with a search for lower states, in our DFT code, 2 runs (54 atoms): 97 to 586 s each on 8 vCPUs (AMD EPYC).", "HSE06 band edges of the host in our DFT code (2 atoms): 4 s on 16 vCPUs (AMD EPYC).", "HSE06 relaxation, with a search for lower states, in our DFT code, 8 runs (54 atoms): 16 to 32 s each on one H200.", "DD-RSH-CAM single point, with a search for lower states, in our DFT code (54 atoms): 197 s on 8 vCPUs (AMD EPYC).", "DD-RSH-CAM relaxation, with a search for lower states, in our DFT code, 2 runs (54 atoms): 93 to 1,421 s each on 8 vCPUs (AMD EPYC, Intel Xeon).", "DD-RSH-CAM band edges of the host in our DFT code (2 atoms): 6 s on 16 vCPUs (AMD EPYC).", "DD-RSH-CAM relaxation, with a search for lower states, in our DFT code, 9 runs (54 atoms): 26 to 57 s each on one H200.", "HSE06 single point, with a search for lower states, in our DFT code (54 atoms): 12 s on one H200.", "DD-RSH-CAM single point, with a search for lower states, in our DFT code (54 atoms): 24 s on one H200.", "HSE06 single point of a reference in our DFT code, 2 runs (1 to 4 atoms): 11 to 23 s each on 8 vCPUs (AMD EPYC).", "r²SCAN single point, with a search for lower states, in our DFT code, 4 runs (54 atoms): 35 to 186 s each on 8 vCPUs (AMD EPYC).", "r²SCAN single point of a reference in our DFT code, 2 runs (1 to 4 atoms): 4 s each on 8 vCPUs (AMD EPYC)."]}